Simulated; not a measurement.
{"formula": "IrIn6Bi2", "space_group": "Amm2", "property": "optical response and colour of a metal", "method": {"name": "r²SCAN+rVV10", "program": "dft", "known_error": "In our tests on 21 metals, its reflectance near 633 nm missed the measured one by 4 percentage points in the median, but by 19 to 28 in copper, TiN and AuAl₂, and in an earlier test by 38 in VN."}, "notes": ["The spectrum is that of independent particles, without local fields or spin–orbit coupling. The free electrons' damping isn't calculated, but taken as 0.1 eV. The transitions between bands are smeared by 0.1 eV, and their lifetimes, which would smooth peaks and dips, are left out.", "A reflectance is a flat surface's at normal incidence, and the colour is that of its mirror reflection in daylight. They and ε are means over polarisations. The film is free-standing and has that mean ε, and the sunlight is AM1.5G. The sphere is far smaller than the wavelength, and a value for a range is a mean over photon energy.", "The lowest plasmon is taken as the first energy at which ε₁ rises through zero with an ε₂ under 2, or under 5 if that zero is sharp. The strongest peak of energy loss can lie far higher. Over 8 eV ε₁ often grazes zero, so the plasmon can be many eV wide, and another zero could have counted. Its energy hasn't been tested against measurement."], "values": {"unscreened_plasma_energy_of_free_electrons_eV": 4.37, "least_unscreened_plasma_energy_over_polarisations_eV": 2.94, "polarisation_of_plasmon_and_onset": "along a", "lowest_plasmon_eV": 12.53, "interband_onset_eV": null, "reflectance_percent": {"450 nm": 66, "550 nm": 68, "633 nm": 69, "650 nm": 69}, "permittivity_at_633_nm": {"ε1": -13, "ε2": 33}, "interband_ε2": {"0.5 eV": 82, "0.75 eV": 56, "1 eV": 54, "1.25 eV": 50, "1.5 eV": 46, "2 eV": 31, "3 eV": 16, "5 eV": 5.1}, "plasmonic_quality_−ε1/ε2_at_633_nm": 0.41, "colour_CIELAB": {"L*": 86, "a*": 0, "b*": 1, "C*": 1}, "sunlight_absorbed_by_an_opaque_piece_percent": 31, "daylight_through_a_10_nm_film_percent": 14, "width_of_hyperbolic_range_eV": 0.0, "absorption_of_a_small_sphere_in_water_um2_per_um3": {"400 to 700 nm": 11, "700 to 1350 nm": 3.0}, "mean_interband_ε2_from_800_to_2500_nm": 55}, "structure": {"cell": {"a": 4.166, "b": 15.318, "c": 7.149}, "sites": [["Ir", "2a", 0, 0, 0], ["In", "2a", 0, 0, 0.3915], ["In", "2b", 0.5, 0, 0.7177], ["In", "4d", 0, 0.1618, 0.8146], ["In", "4e", 0.5, 0.1039, 0.1228], ["Bi", "4e", 0.5, 0.1977, 0.4937]], "relaxed_in": "r²SCAN+rVV10", "starting_structure": "a calculated one from the Alexandria database"}, "ground_state": {"method": "r²SCAN+rVV10", "program": "dft", "energy_above_hull_meV_per_atom": 54, "magnetic_order": "none"}, "notes_on_the_results": {"notes": ["The free electrons' plasma energy is 4.37 eV (5.4 along a, 2.9 along b and 4.5 along c). The plasmon is given for light polarised along a, where the crystal conducts best. With the transitions between bands, the lowest plasmon lies at 12.53 eV, where that polarisation's ε₁ rises through zero and ε₂, with the free electrons' part, is 0.51.", "For light polarised along a, the ε₂ of the transitions between bands is already over 1 at 0.3 eV, the lowest energy that is looked at, so no onset is given. A clear window, in which it stays under 1 just above the plasmon, is looked for only where the plasmon lies under 5 eV.", "At 633 nm, depending on the polarisation, it reflects 66% along a, 69% along b and 72% along c, a contrast of 6 points.", "The absorption of a small sphere of it in water has no strong, clear peak between 0.5 and 5 eV, but rises to 83 μm² per μm³ by 5 eV. The sphere's plasmon needs ε₁ near −3.5 and a small ε₂.", "From 0.3 eV, the lowest energy that is looked at, to 1.58 eV, ε₁ is negative for one polarisation and positive for another. But to count as hyperbolic it has to be larger in size than ε₂ in both, and no such range is 0.05 eV wide. Within that stretch it comes nearest at 1.17 eV, where ε is −15 + 37i along a, 17 + 50i along b and 3.5 + 60i along c."]}, "run_times": {"this_property": ["r²SCAN+rVV10 single point with independent-particle optics (9 atoms, 280 k-points, 140-point k-mesh for the optics, 133 bands, k·p interpolation between the k-points): 2.2 min on 4 vCPUs (AMD EPYC)."]}}